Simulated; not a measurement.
{"series": "The ions of M(NH2)(acac), in the gas", "what_changes": "the central atom, M", "about": "These values are gathered from the members' own records, and the series may have further members that aren't given here. A pair of members is compared in the methods that have both. The methods disagree on it if two put it in opposite orders, each by more than any stated margin, and it's otherwise too close to tell if one is within that margin. Signs are counted likewise. A percentage is null where the mean size is within the margin. Agreement between methods doesn't show that they're right.", "quantities": [{"quantity": "the vertical ionisation energy, in eV", "methods_and_checks": ["Single points in PySCF, in a triple-zeta basis with diffuse functions (quadruple zeta for CCSD(T)), on ωB97X-D3(BJ) structures, with a shared spin–orbit shift and, unless the value is vertical, zero-point energy. A member may never have been made. The check that follows covers only the members that are marked as within it. On 24 measured vertical ionisation energies of transition metals' compounds (d⁰ and d¹⁰ halides and oxides, metallocenes and two carbonyls), ωB97M-V is off by a mean of 0.22 eV (2.3%), which passes the limit of 5% that was set beforehand, as do its trends."], "members": [{"member": "Pd(NH2)(acac)", "note": "In the reference determinant of B2GP-PLYP-D3(BJ), Pd(NH2)(acac)⁺ at the neutral's structure is a mixture of spins (⟨S²⟩ is 0.97, against 0.75 for a pure doublet), which makes B2GP-PLYP-D3(BJ) less sure.", "ωB97M-V": 8.33, "PBE0-D3(BJ)": 8.05, "r²SCAN-D4": 7.84, "B2GP-PLYP-D3(BJ)": 8.43}, {"member": "Pt(NH2)(acac)", "note": "In the reference determinant of B2GP-PLYP-D3(BJ), Pt(NH2)(acac)⁺ at the neutral's structure is a mixture of spins (⟨S²⟩ is 0.90, against 0.75 for a pure doublet), which makes B2GP-PLYP-D3(BJ) less sure.", "ωB97M-V": 7.89, "PBE0-D3(BJ)": 7.74, "r²SCAN-D4": 7.66, "B2GP-PLYP-D3(BJ)": 7.99}, {"member": "Cu(NH2)(acac)", "note": "In ωB97M-V, Cu(NH2)(acac)⁺ at the neutral's structure is a mixture of spins (⟨S²⟩ is 0.75, against 0.00 for a pure singlet), and no energy is corrected for that.", "ωB97M-V": 8.26, "PBE0-D3(BJ)": 8.04, "r²SCAN-D4": 7.68, "B2GP-PLYP-D3(BJ)": 8.39}], "agreement": {"margin": 0.05, "all methods": {"on_each_member's_sign": {"agree": 3, "disagree": 0}, "on_each_pair's_order": {"agree": 1, "disagree": 0, "too_close_to_tell": 2}}, "PBE0-D3(BJ) against ωB97M-V": {"on_each_member's_sign": {"agree": 3, "disagree": 0}, "on_each_pair's_order": {"agree": 2, "disagree": 0, "too_close_to_tell": 1}, "mean_difference": -0.217, "mean_absolute_difference_as_percent_of_the_mean_size": 2.7, "mean_absolute_difference_in_changes_between_members_as_percent_of_their_mean_size": 29.5}, "r²SCAN-D4 against ωB97M-V": {"on_each_member's_sign": {"agree": 3, "disagree": 0}, "on_each_pair's_order": {"agree": 2, "disagree": 0, "too_close_to_tell": 1}, "mean_difference": -0.433, "mean_absolute_difference_as_percent_of_the_mean_size": 5.3, "mean_absolute_difference_in_changes_between_members_as_percent_of_their_mean_size": 79.5}, "B2GP-PLYP-D3(BJ) against ωB97M-V": {"on_each_member's_sign": {"agree": 3, "disagree": 0}, "on_each_pair's_order": {"agree": 2, "disagree": 0, "too_close_to_tell": 1}, "mean_difference": 0.11, "mean_absolute_difference_as_percent_of_the_mean_size": 1.3, "mean_absolute_difference_in_changes_between_members_as_percent_of_their_mean_size": 6.8}}}, {"quantity": "the adiabatic ionisation energy, in eV", "methods_and_checks": ["Single points in PySCF, in a triple-zeta basis with diffuse functions (quadruple zeta for CCSD(T)), on ωB97X-D3(BJ) structures, with a shared spin–orbit shift and, unless the value is vertical, zero-point energy. A member may never have been made. Each ion has the lowest form that any start reached. Other isomers weren't searched for, and may lie lower. The check that follows covers only the members that are marked as within it. On 23 measured adiabatic ionisation energies of transition metals' compounds (small oxides, carbonyls, Cp compounds and three monofluorides), ωB97M-V is off by a mean of 0.22 eV (2.9%), which passes the limit of 5% that was set beforehand, as do its trends."], "members": [{"member": "Pd(NH2)(acac)", "ωB97M-V": 7.54, "PBE0-D3(BJ)": 7.32, "r²SCAN-D4": 7.16, "B2GP-PLYP-D3(BJ)": 7.55}, {"member": "Pt(NH2)(acac)", "ωB97M-V": 7.55, "PBE0-D3(BJ)": 7.4, "r²SCAN-D4": 7.35, "B2GP-PLYP-D3(BJ)": 7.61}, {"member": "Cu(NH2)(acac)", "note": "The triplet of Cu(NH2)(acac)⁺ lies too close to its singlet to be sure of its spin. In ωB97M-V, Cu(NH2)(acac)⁺ is a mixture of spins (⟨S²⟩ is 0.90, against 0.00 for a pure singlet), and no energy is corrected for that.", "ωB97M-V": 7.97, "PBE0-D3(BJ)": 7.8, "r²SCAN-D4": 7.61, "B2GP-PLYP-D3(BJ)": 7.93}], "agreement": {"margin": 0.05, "all methods": {"on_each_member's_sign": {"agree": 3, "disagree": 0}, "on_each_pair's_order": {"agree": 2, "disagree": 0, "too_close_to_tell": 1}}, "PBE0-D3(BJ) against ωB97M-V": {"on_each_member's_sign": {"agree": 3, "disagree": 0}, "on_each_pair's_order": {"agree": 2, "disagree": 0, "too_close_to_tell": 1}, "mean_difference": -0.18, "mean_absolute_difference_as_percent_of_the_mean_size": 2.3, "mean_absolute_difference_in_changes_between_members_as_percent_of_their_mean_size": 16.3}, "r²SCAN-D4 against ωB97M-V": {"on_each_member's_sign": {"agree": 3, "disagree": 0}, "on_each_pair's_order": {"agree": 2, "disagree": 0, "too_close_to_tell": 1}, "mean_difference": -0.313, "mean_absolute_difference_as_percent_of_the_mean_size": 4.1, "mean_absolute_difference_in_changes_between_members_as_percent_of_their_mean_size": 41.9}, "B2GP-PLYP-D3(BJ) against ωB97M-V": {"on_each_member's_sign": {"agree": 3, "disagree": 0}, "on_each_pair's_order": {"agree": 2, "disagree": 0, "too_close_to_tell": 1}, "mean_difference": 0.01, "mean_absolute_difference_as_percent_of_the_mean_size": 0.5, "mean_absolute_difference_in_changes_between_members_as_percent_of_their_mean_size": 23.3}}}, {"quantity": "the adiabatic electron affinity, in eV", "methods_and_checks": ["Single points in PySCF, in a triple-zeta basis with diffuse functions (quadruple zeta for CCSD(T)), on ωB97X-D3(BJ) structures, with a shared spin–orbit shift and, unless the value is vertical, zero-point energy. A member may never have been made. Each ion has the lowest form that any start reached. Other isomers weren't searched for, and may lie lower. The check that follows covers only the members that are marked as within it. On 36 measured adiabatic electron affinities of transition metals' compounds (mostly oxides and carbonyls, with only two halides), ωB97M-V is off by a mean of 0.20 eV (9.8%), which passes the limit of 12% that was set beforehand, as do its trends."], "members": [{"member": "Pd(NH2)(acac)", "ωB97M-V": 1.62, "PBE0-D3(BJ)": 1.46, "r²SCAN-D4": 1.35, "B2GP-PLYP-D3(BJ)": 1.51}, {"member": "Pt(NH2)(acac)", "ωB97M-V": 1.11, "PBE0-D3(BJ)": 0.96, "r²SCAN-D4": 0.92, "B2GP-PLYP-D3(BJ)": 1.01}, {"member": "Cu(NH2)(acac)", "note": "The double hybrid lies 0.73 eV outside the other functionals' range for this value. Either side may be wrong, as where one determinant describes a species badly.", "ωB97M-V": 1.53, "PBE0-D3(BJ)": 1.34, "r²SCAN-D4": 1.23, "B2GP-PLYP-D3(BJ)": 2.26}], "agreement": {"margin": 0.05, "all methods": {"on_each_member's_sign": {"agree": 3, "disagree": 0}, "on_each_pair's_order": {"agree": 2, "disagree": 1}}, "PBE0-D3(BJ) against ωB97M-V": {"on_each_member's_sign": {"agree": 3, "disagree": 0}, "on_each_pair's_order": {"agree": 3, "disagree": 0}, "mean_difference": -0.167, "mean_absolute_difference_as_percent_of_the_mean_size": 11.7, "mean_absolute_difference_in_changes_between_members_as_percent_of_their_mean_size": 7.8}, "r²SCAN-D4 against ωB97M-V": {"on_each_member's_sign": {"agree": 3, "disagree": 0}, "on_each_pair's_order": {"agree": 3, "disagree": 0}, "mean_difference": -0.253, "mean_absolute_difference_as_percent_of_the_mean_size": 17.8, "mean_absolute_difference_in_changes_between_members_as_percent_of_their_mean_size": 21.6}, "B2GP-PLYP-D3(BJ) against ωB97M-V": {"on_each_member's_sign": {"agree": 3, "disagree": 0}, "on_each_pair's_order": {"agree": 2, "disagree": 1}, "mean_difference": 0.173, "mean_absolute_difference_as_percent_of_the_mean_size": 22.1, "mean_absolute_difference_in_changes_between_members_as_percent_of_their_mean_size": 164.7}}}, {"quantity": "the peak of the total cross section for ionisation by electrons, in Å²", "methods_and_checks": ["The binary-encounter-Bethe (BEB) model, on PySCF's Hartree–Fock orbitals with its threshold moved to DFT's ionisation energy, or on G₀W₀'s levels from ωB97X-D3(BJ). Both have core potentials beyond Ne. On 1 measured peak cross section of a transition metal's compound, BEB on Hartree–Fock's levels is off by 0.30 Å² (2.0%), but that is too few to judge."], "members": [{"member": "Pd(NH2)(acac)", "BEB on Hartree–Fock's levels": 21.2, "BEB on G₀W₀'s levels": 25.6}, {"member": "Pt(NH2)(acac)", "BEB on Hartree–Fock's levels": 22.3, "BEB on G₀W₀'s levels": 26.9}, {"member": "Cu(NH2)(acac)", "BEB on Hartree–Fock's levels": 18.4, "BEB on G₀W₀'s levels": 21.6}], "agreement": {"BEB on G₀W₀'s levels against BEB on Hartree–Fock's levels": {"on_each_member's_sign": {"agree": 3, "disagree": 0}, "on_each_pair's_order": {"agree": 3, "disagree": 0}, "mean_difference": 4.07, "mean_absolute_difference_as_percent_of_the_mean_size": 19.7, "mean_absolute_difference_in_changes_between_members_as_percent_of_their_mean_size": 35.9}}}, {"quantity": "the mean static electronic polarisability, in Å³", "methods_and_checks": ["ωB97M-V without its VV10 term, in PySCF, with all electrons in x2c-TZVPPall and diffuse functions. The polarisability is the electronic part alone, from the dipole in small static fields. The check that follows covers only the members that are marked as within it. On 16 measured polarisabilities (of hydrides, halides, three metallocenes and OsO4), ωB97M-V is off by a mean of 0.31 Å³ (3.6%), which passes the limit of 6% that was set beforehand, as do its trends."], "members": [{"member": "Pd(NH2)(acac)", "ωB97M-V": 17.9}, {"member": "Pt(NH2)(acac)", "ωB97M-V": 18.4}, {"member": "Cu(NH2)(acac)", "ωB97M-V": 17.5}]}]}